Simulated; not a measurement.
{"formula": "Mg3N2", "space_group": "C2/m", "property": "orbital make-up of the electronic states", "method": {"name": "r²SCAN, with Löwdin's projections of the states", "program": "our DFT code", "known_error": "In our tests on 61 crystals, our DFT code and VASP agreed within 0.05 eV on a centre and 1 point on a share nine times in ten, but another choice of orbitals often changes a share by 10 to 60% of itself, and typically moves a centre by 0.1 eV, or by 0.3 for an early metal's d and 0.7 for a metal's p."}, "notes": ["Our DFT code projects the states on free atoms' orbitals, made orthogonal by Löwdin's method, and our own script averages over energy, so counts and shares are approximate.", "A shell's centre is the mean energy of the middle 80% of its filled states, over all its element's atoms, and its marks are the means around their 10% and 90% points. Its count includes its share of the bonds, so a formally empty shell has one too.", "What a shell has below the lowest energy that is counted, as in the 2s bands of N, O and F, is left out, so its count can be short.", "Energies are from the valence-band top, and states are counted down to −12 eV. A shell may have gaps between its marks, so its centre is a mean and needn't be a level. Weight in a distant band can pull a mark far out, and the centre too.", "The shares of the highest filled and the lowest empty state are means over any states that are degenerate with them. Those within 0.3 eV can differ, since a flatter band nearby can outweigh that state.", "The remaining notes are on the crystal's structure and ground state.", "The gap in r²SCAN is typically 20 to 30% too narrow, by our tests."], "caution": "Some of these results are doubtful; see the notes after them.", "values": {"filled_shells": {"N 2p": {"electrons_per_atom": 5.0, "centre_eV": -1.77, "lower_mark_eV": -3.8, "upper_mark_eV": -0.5}}, "shares_within_0.3_eV_of_the_valence_band_top_percent": {"N 2p": 96, "the rest": 4}, "shares_within_0.3_eV_of_the_conduction_band_bottom_percent": {"N 2p": 9, "the rest": 91}, "shares_of_the_highest_filled_state_percent": {"N 2p": 96, "the rest": 4}, "shares_of_the_lowest_empty_state_percent": {"N 2p": 2, "the rest": 98}}, "structure": {"cell": {"a": 13.246, "b": 3.284, "c": 8.076, "beta": 100.74}, "sites": [["Mg", "2a", 0, 0, 0], ["Mg", "4i", 0.0353, 0, 0.6647], ["Mg", "4i", 0.2901, 0, 0.3782], ["Mg", "4i", 0.3277, 0, 0.0306], ["Mg", "4i", 0.3771, 0, 0.7188], ["N", "4i", 0.1358, 0, 0.4873], ["N", "4i", 0.1896, 0, 0.1371], ["N", "4i", 0.4677, 0, 0.182]], "relaxed_in": "r²SCAN", "starting_structure": "a calculated one from the Alexandria database"}, "ground_state": {"method": "r²SCAN", "program": "our DFT code", "energy_above_hull_meV_per_atom": 92, "magnetic_order": "none"}, "notes_on_the_results": {"notes": ["The rest of the states lies in shells that aren't named, such as most elements' outer s, or in no orbital, as between the atoms. At the conduction-band bottom it is so large that the named shells are a poor description. Most metals' empty p shells aren't projected on, so their neighbours' counts and shares take in part of that weight.", "The remaining notes are on the crystal's structure and ground state.", "The crystal lies 92 meV per atom above another structure of this formula, one from the Materials Project in space group Ia-3."]}, "run_times": {"this_property": ["Our DFT code, r²SCAN single point with density of states (15 atoms, 256 k-points, 2,023-point k-mesh for the density of states): 32 s on 16 vCPUs (AMD EPYC)."]}}